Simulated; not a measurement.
{"formula": "ZnS", "space_group": "P3m1", "property": "Seebeck coefficient against doping and temperature", "of": {"carriers": "electrons"}, "method": {"name": "Boltzmann equation at a constant relaxation time, on HSE06's bands with spin–orbit coupling, as our own script fitted them to its levels and r²SCAN's", "program": "The DFT code and BoltzTraP2 26.3.1", "known_error": "In our only tests with gaps over 1 eV in r²SCAN, on three oxides and TiCoSb, whose gaps reach 2.2 eV, it fell short of all 14 measured coefficients, typically by a third. Our checks add no k-points between the lines that a note describes, so a value can occasionally be off by several times what they show, above all where many bands cross near an edge, as in a supercell."}, "notes": ["Each mass is that of one parabolic band with as many electrons and the same conductivity or Seebeck coefficient.", "The values without an axis are for grains of all orientations side by side.", "While one sign of carrier conducts, the coefficient depends on how the relaxation time changes with energy, and not on its length. The second set of values has scattering in proportion to the density of states, which in doped crystals missed measurements by more, nearly always falling short, and sometimes had the wrong sign.", "The highest power factor is sought among the dopings of 10¹⁷ to 10²¹ per cm³ that give the coefficient the carriers' own sign, and leave the Fermi level within 0.5 eV of the gap.", "Doping only moves the Fermi level in the static crystal's bands, which is crude at 10²¹ per cm³. Phonon drag and polarons are left out, and whether the crystal can be so doped or so heated isn't calculated.", "The remaining notes are on the crystal's structure and ground state.", "The gap in r²SCAN is typically 20 to 30% too narrow, by our tests."], "caution": "Some of these results are doubtful; see the notes after them.", "structure": {"cell": {"a": 3.81, "c": 24.91}, "sites": [["Zn", "1a", 0, 0, 0], ["Zn", "1a", 0, 0, 0.2504], ["Zn", "1a", 0, 0, 0.6253], ["Zn", "1b", "1/3", "2/3", 0.1251], ["Zn", "1b", "1/3", "2/3", 0.3755], ["Zn", "1b", "1/3", "2/3", 0.7502], ["Zn", "1c", "2/3", "1/3", 0.5004], ["Zn", "1c", "2/3", "1/3", 0.8751], ["S", "1a", 0, 0, 0.0937], ["S", "1a", 0, 0, 0.3442], ["S", "1a", 0, 0, 0.719], ["S", "1b", "1/3", "2/3", 0.2189], ["S", "1b", "1/3", "2/3", 0.4691], ["S", "1b", "1/3", "2/3", 0.8439], ["S", "1c", "2/3", "1/3", 0.594], ["S", "1c", "2/3", "1/3", 0.9688]], "relaxed_in": "r²SCAN", "starting_structure": "a calculated one from the Materials Project"}, "values": {"net_doping_per_cm3": [1e+18, 1e+19, 1e+20, 1e+21], "seebeck_coefficient_microvolt_per_K": {"300 K": [-290, -118, -31, null], "600 K": [-378, -190, -60, null], "900 K": [-431, -238, -88, null]}, "seebeck_coefficient_with_scattering_by_density_of_states_microvolt_per_K": {"300 K": [-244, -83, -13, null], "600 K": [-329, -145, -27, null], "900 K": [-378, -188, -44, null]}, "seebeck_coefficient_by_axis_microvolt_per_K": {"a": {"300 K": [-290, -118, -30, null], "600 K": [-380, -192, -60, null], "900 K": [-434, -242, -88, null]}, "c": {"300 K": [-290, -118, -32, null], "600 K": [-374, -184, -59, null], "900 K": [-423, -230, -87, null]}}, "conductivity_over_relaxation_time_1e18_per_ohm_m_s": {"300 K": [0.13, 1.3, 9.9, null], "600 K": [0.13, 1.2, 9.9, null], "900 K": [0.12, 1.2, 9.7, null]}, "conductivity_over_relaxation_time_by_axis_1e18_per_ohm_m_s": {"a": {"300 K": [0.13, 1.3, 11, null], "600 K": [0.13, 1.2, 11, null], "900 K": [0.12, 1.2, 10, null]}, "c": {"300 K": [0.14, 1.3, 8.1, null], "600 K": [0.13, 1.2, 8.4, null], "900 K": [0.12, 1.1, 8.5, null]}}, "fermi_level_above_the_conduction_band_bottom_eV": {"300 K": [-0.02, 0.07, 0.34, null], "600 K": [-0.1, 0.04, 0.34, null], "900 K": [-0.2, 0.0, 0.32, null]}, "conductivity_mass_in_electron_masses": {"300 K": [0.21, 0.22, 0.28, null], "600 K": [0.22, 0.23, 0.28, null], "900 K": [0.24, 0.24, 0.29, null]}, "seebeck_mass_in_electron_masses": {"300 K": [0.2, 0.21, 0.22, null], "600 K": [0.2, 0.2, 0.22, null], "900 K": [0.2, 0.2, 0.22, null]}, "highest_power_factor_over_relaxation_time_1e10_W_per_m_K2_s": {"300 K": 1.8, "600 K": 4.7, "900 K": 8.1}, "doping_at_that_power_factor_per_cm3": {"300 K": 8e+18, "600 K": 2e+19, "900 K": 4e+19}, "seebeck_coefficient_at_that_power_factor_microvolt_per_K": {"300 K": -133, "600 K": -145, "900 K": -144}, "gap_of_these_bands_eV": 3.36}, "ground_state": {"method": "r²SCAN", "program": "dft", "energy_above_hull_meV_per_atom": 0, "magnetic_order": "none"}, "notes_on_the_results": {"notes": ["The bands are r²SCAN's, corrected by a fit to HSE06's own levels at 35 k-points. Near the edges the fit misses a point that is left out of it by about 3 meV, on average.", "The bands have a gap of 3.36 eV, against a gap of 2.70 eV in r²SCAN with spin–orbit coupling.", "The sums count the calculated bands' states within 1.2 eV of the band edges, with BoltzTraP2's limit on the Fermi function's argument (fd._FD_XMAX) set to 60. For the second set, our script finds the mean squared velocity at each energy in bins of 0.005 meV, on up to eight randomly shifted k-meshes.", "BoltzTraP2 interpolated the bands from 294 k-points that symmetry leaves distinct, and misses further points near the edges by about 2 meV. The crystal's lattice planes lie up to 24.9 Å apart, so each k-point near a band edge was put on a line of 16 across the zone, at right angles to those planes. As a check, the sums were repeated with lines of half as many, and with a Fourier series that is smoother from one line to the next, each time with other random shifts. That changes the given tables of Seebeck coefficients and conductivities by 5% or less, with a coefficient's size taken as at least 86 μV/K and at most 500.", "A null Seebeck coefficient at one doping is where the Fermi level would lie over 0.5 eV beyond the gap, which wasn't calculated."]}, "run_times": {"this_property": ["r²SCAN+SOC single point with band energies, 7 runs (16 atoms, 36 k-points): from 16 s (bands at 5 k-points) to 4.3 min (bands at 84 k-points) on 16 vCPUs, summing to 9.6 min.", "Gaussian-process model of a hybrid's correction to the bands, 3 runs: 1 to 3 s each on 4 vCPUs (Intel Xeon), summing to 6 s.", "HSE06+SOC single point with band energies, 4 runs (16 atoms, 25 k-points, light settings): from 2.3 min (bands at 6 k-points) to 3.2 min (bands at 9 k-points) on 32 vCPUs (AMD EPYC), summing to 12 min.", "BoltzTraP2, band interpolation and Boltzmann transport, 3 runs (16 atoms, 48 bands): from 41 s (154 irreducible k-points) to 2.0 min (294 irreducible k-points) on 4 vCPUs (AMD EPYC), summing to 4.4 min.", "Together these used 9.0 vCPU-hours."]}}